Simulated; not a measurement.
{"formula": "BaSrGe", "space_group": "P4/nmm", "property": "relaxed structure and formation energy", "method": {"name": "r²SCAN", "program": "dft", "known_error": "On alloys and other crystals with few anions or none in our tests, it missed measured formation enthalpies by 0.05 eV per atom and volumes by 1.5% on average. Its competing phases and elements may have used any of our builds. Put on one zero, their energies agreed within 0.13 meV per atom in nine of ten, but about one magnetic run in fifty ended in another state."}, "notes": ["A learned potential took the relaxation's first steps, and DFT finished it. No distortion of lower symmetry was looked for, except any that an order of spins or orbitals brings, so the crystal may be unstable against one.", "The hull is built from a list of measured and predicted phases of these elements, in the same method. Most of those were relaxed by a learned potential and then loosely by DFT, which in a few left the potential's cell as it was.", "The formation energy is relative to bcc Ba, fcc Sr (ferromagnetic in r²SCAN, unlike the real metal; the moments lower that metal by about 8 meV per Sr atom) and diamond Ge."], "caution": "Some of these results are doubtful; see the notes after them.", "values": {"formation_energy_eV_per_atom": -0.628, "energy_above_hull_meV_per_atom": 35, "cohesive_energy_eV_per_atom": 3.2, "band_gap_eV": 0.1, "gap_is_direct": true, "least_direct_gap_eV": 0.1, "density_g_per_cm3": 4.37, "volume_Å3_per_atom": 37.66, "magnetic_order": "none", "dimensions_of_bonding": 3, "is_polar": false, "nearest_neighbours_Å": {"Sr–Ge": 3.22, "Ba–Ge": 3.23}, "neighbours": {"Ba": "5 Ge (1 at 3.23 and 4 at 3.92 Å) and 4 Sr at 4.02 Å", "Sr": "4 Ge at 3.22 Å, 4 Sr at 3.73 Å and 4 Ba at 4.02 Å", "Ge": "4 Sr at 3.22 Å and 5 Ba (1 at 3.23 and 4 at 3.92 Å)"}, "lowest_mixture_of_other_formulas": [{"formula": "BaSr3Ge2", "space_group": "Pmc2_1", "share_of_atoms": 0.667, "formation_energy_eV_per_atom": -0.652, "structure_is_from": "Alexandria"}, {"formula": "Ba2Ge", "space_group": "Pnma", "share_of_atoms": 0.333, "formation_energy_eV_per_atom": -0.64, "structure_is_from": "the Materials Project"}], "energy_above_that_mixture_meV_per_atom": 20}, "structure": {"origin_choice": 2, "cell": {"a": 5.279, "c": 8.106}, "sites": [["Ba", "2c", 0.25, 0.25, 0.3736], ["Sr", "2a", 0.75, 0.25, 0], ["Ge", "2c", 0.25, 0.25, 0.7723]], "relaxed_in": "r²SCAN", "before_relaxation": {"source": "a calculated one, made by putting other elements into a structure from the Materials Project or the Crystallography Open Database and relaxing it with the learned potential PET-OMat", "space_group": "P4/nmm", "origin_choice": 2, "cell": {"a": 5.3, "c": 8.176}, "sites": [["Ba", "2c", 0.25, 0.25, 0.3737], ["Sr", "2a", 0.75, 0.25, 0], ["Ge", "2c", 0.25, 0.25, 0.7717]]}}, "notes_on_the_results": {"notes": ["With a gap as narrow as this crystal's, r²SCAN can put the wrong valley lowest, as it does in Ge.", "The crystal lies 35 meV per atom above another structure of this formula, one built by analogy with a form of BaCaGe, in space group Pnma. That structure has a formation energy of −0.663 eV per atom and 36.4 Å³ per atom, and is listed with 12 atoms in its primitive cell. On its own mesh of k-points, that structure's gap is 0.2 eV in r²SCAN (a full calculation, which looks between those k-points, may find it up to 1 eV narrower, or closed).", "The relaxed crystal is itself among the listed phases, one built by analogy with a form of BaMgGe.", "No moments survive from a start with parallel spins.", "The band gap is direct, at Γ.", "In r²SCAN, a gap as narrow as this crystal's is often half the real one, or less."]}, "run_times": {"relaxation_and_ground_state": ["The learned potential PET-MAD, first guess at the structure, which DFT may not use (6 atoms): 11 s on 4 vCPUs (Intel Xeon).", "r²SCAN single point, 3 runs (6 atoms): from 7 s (150 k-points, light settings) to 10 s (150 k-points, spin-polarised, light settings) on 4 vCPUs (AMD EPYC), summing to 26 s.", "r²SCAN relaxation, 2 runs (6 atoms): 12 s (245 k-points, 3 steps) and 13 s (96 k-points, 5 steps) on 4 vCPUs (AMD EPYC).", "r²SCAN relaxation (6 atoms, 384 k-points, 4 steps): 9 s on 16 vCPUs (AMD EPYC).", "r²SCAN single point with band energies, 3 runs (6 atoms, 192 k-points): from 8 s (bands at 5 k-points) to 10 s (bands at 8 k-points) on 4 vCPUs (AMD EPYC), summing to 27 s.", "Together these used 8.3 vCPU-minutes."]}}